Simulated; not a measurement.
{"formula": "CuAuSb3", "space_group": "P-6c2", "property": "relaxed structure and formation energy", "method": {"name": "r²SCAN", "program": "dft", "known_error": "On compounds other than oxides and halides in our tests, it missed measured formation enthalpies by 0.06 eV per atom and volumes by 1.6% on average. Its competing phases and elements may have used any of our builds. Put on one zero, their energies agreed within 0.13 meV per atom in nine of ten, but about one magnetic run in fifty ended in another state."}, "notes": ["A learned potential took the relaxation's first steps, and DFT finished it. No distortion of lower symmetry was looked for, except any that an order of spins or orbitals brings, so the crystal may be unstable against one.", "The values with spin–orbit coupling rest on a further run, with no atom moved. All the others leave it out.", "The hull is built from a list of measured and predicted phases of these elements, in the same method. Most of those were relaxed by a learned potential and then loosely by DFT, which in a few left the potential's cell as it was.", "In our tests the cohesive energies of 22 transition metals missed by 0.4 eV per atom on average, and a compound carries its elements' errors in proportion.", "The states at the Fermi level are averaged over about 0.1 eV.", "The formation energy is relative to fcc Cu, fcc Au and rhombohedral Sb.", "Our list of phases has no other structure of this formula, so none was compared."], "values": {"formation_energy_eV_per_atom": 0.101, "energy_above_hull_meV_per_atom": 136, "cohesive_energy_eV_per_atom": 2.89, "band_gap_eV": 0.0, "states_at_fermi_level_per_eV_per_atom": 0.41, "unenhanced_sommerfeld_coefficient_mJ_per_K2_per_mol_of_atoms": 0.96, "density_g_per_cm3": 9.19, "volume_Å3_per_atom": 22.63, "magnetic_order": "none", "formation_energy_with_spin_orbit_eV_per_atom": 0.101, "band_gap_with_spin_orbit_eV": 0.0, "states_at_fermi_level_with_spin_orbit_per_eV_per_atom": 0.41, "dimensions_of_bonding": 3, "is_polar": false, "nearest_neighbours_Å": {"Au–Au": 2.72, "Cu–Cu": 2.72, "Cu–Sb": 2.72}, "neighbours": {"Cu": "2 Cu at 2.72 Å and 6 Sb at 2.72 Å", "Au": "2 Au at 2.72 Å and 6 Sb at 2.94 Å", "Sb": "2 Cu at 2.72 Å, 2 Au at 2.94 Å and 2 Sb at 3.22 Å"}, "lowest_mixture_of_other_formulas": [{"formula": "AuSb2", "space_group": "Pa-3", "share_of_atoms": 0.6, "formation_energy_eV_per_atom": -0.059, "structure_is_from": "the Materials Project"}, {"formula": "Cu", "share_of_atoms": 0.2}, {"formula": "Sb", "share_of_atoms": 0.2}], "energy_above_that_mixture_meV_per_atom": 136}, "structure": {"cell": {"a": 6.934, "c": 5.434}, "sites": [["Cu", "2a", 0, 0, 0], ["Au", "2c", "1/3", "2/3", 0], ["Sb", "6k", 0.3649, 0.0579, 0.25]], "relaxed_in": "r²SCAN", "before_relaxation": {"source": "a calculated one from the Alexandria database", "space_group": "P-6c2", "cell": {"a": 7.008, "c": 5.447}, "sites": [["Cu", "2a", 0, 0, 0], ["Au", "2c", "1/3", "2/3", 0], ["Sb", "6k", 0.3695, 0.0628, 0.25]]}}, "notes_on_the_results": {"notes": ["No lower state came from starting with parallel spins."]}, "run_times": {"relaxation_and_ground_state": ["The learned potential PET-MAD, first guess at the structure, which DFT may not use (10 atoms): 15 s on 4 vCPUs (AMD EPYC).", "r²SCAN single point, 5 runs (10 atoms): from 18 s (175 k-points, light settings) to 43 s (80 k-points, spin-polarised) on 4 vCPUs (Intel Xeon), summing to 2.6 min.", "r²SCAN relaxation (10 atoms, 189 k-points, 5 steps): 42 s on 4 vCPUs (Intel Xeon).", "r²SCAN relaxation (10 atoms, 441 k-points, 4 steps): 10 s on 16 vCPUs (AMD EPYC).", "r²SCAN single point with band energies (10 atoms, 252 k-points, bands at 106 k-points): 10 s on 16 vCPUs (AMD EPYC).", "r²SCAN single point with density of states (10 atoms, 150 k-points, 1,200-point k-mesh for the density of states): 34 s on 4 vCPUs (Intel Xeon).", "r²SCAN+SOC single point with density of states (10 atoms, 150 k-points, 1,200-point k-mesh for the density of states): 32 s on 16 vCPUs (AMD EPYC).", "Together these used 30 vCPU-minutes."]}}